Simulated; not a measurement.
{"formula": "HfSe2", "space_group": "R-3m", "property": "effective masses", "method": {"name": "r²SCAN+rVV10 without spin–orbit coupling or phonons, as the bare bands' conductivity masses, averaged over each edge's carriers at 300 K", "program": "The DFT code and BoltzTraP2 26.3.1", "known_error": "In our tests against HSE06 with spin–orbit coupling, r²SCAN's mean masses were 8% off for the electrons of 12 semiconductors and 13% off for the holes of nine, which were mostly too light."}, "notes": ["A carrier's mass is the harmonic mean over directions.", "The distance to the next band is the least at one k-point, among the states within 0.1 eV of the edge.", "Spin–orbit coupling splits a degenerate valence top, and can make the holes' density-of-states mass lighter.", "Coordinates of k are in the reciprocal axes of the conventional cell.", "The remaining notes are on the crystal's structure and ground state.", "With spin–orbit coupling a gap in r²SCAN+rVV10 is usually too narrow, so it needn't be nearer the real one than the gap without."], "caution": "The crystal's structure or ground state is in some doubt; see the notes after the results.", "values": {"electron_mass_mₑ": 0.42, "electron_masses_by_direction_mₑ": {"in the ab plane": 0.34, "along c": 0.85}, "electron_density_of_states_mass_mₑ": 1.4, "effective_density_of_conduction_states_at_300_K_per_cm3": 4.1e+19, "conduction_bottom_at": "zone-boundary point k = (0, 0.5, 1)", "distance_to_the_next_conduction_band_eV": 2.66, "hole_mass_mₑ": 0.36, "hole_masses_by_direction_mₑ": {"in the ab plane": 0.25, "along c": 2.7}, "hole_density_of_states_mass_mₑ": 0.94, "effective_density_of_valence_states_at_300_K_per_cm3": 2.3e+19, "valence_top_at": "Γ", "distance_to_the_next_valence_band_eV": 0.0}, "structure": {"cell": {"a": 3.754, "c": 19.073}, "sites": [["Hf", "3a", 0, 0, 0], ["Se", "6c", 0, 0, 0.2517]], "relaxed_in": "r²SCAN+rVV10", "starting_structure": "a calculated one from the Alexandria database"}, "ground_state": {"method": "r²SCAN+rVV10", "program": "dft", "energy_above_hull_meV_per_atom": 9, "magnetic_order": "none"}, "notes_on_the_results": {"notes": ["Two bands meet at the valence top.", "The remaining notes are on the crystal's structure and ground state.", "The crystal lies 9 meV per atom above another structure of this formula, one from the Materials Project in space group P-3m1.", "At its size, the gap in r²SCAN+rVV10 is typically 20 to 40% too narrow, by our tests, and can be under half the real one."]}, "run_times": {"this_property": ["r²SCAN+rVV10 single point with band energies, 6 runs (3 atoms, 256 k-points): from 4 s (bands at 1 k-point) to 8 s (bands at 320 k-points) on 4 vCPUs (AMD EPYC), summing to 42 s.", "BoltzTraP2, band interpolation and Boltzmann transport (3 atoms, 4 bands, 609 irreducible k-points): 9 s on 4 vCPUs (Intel Xeon).", "Together these used 3.4 vCPU-minutes."]}}